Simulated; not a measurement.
{"material": "amorphous Ge₄₀Se₃₈Te₂₂", "nominal_atomic_percent": {"Ge": 40.0, "Se": 38.0, "Te": 22.0}, "how_its_cells_were_made": "A learned potential (a NEP) cooled 6 melts of about 100 atoms (starting temperature 1200 K) at 0.7 K/ps, under 0.3 GPa, and another, PET-MAD, annealed them. VASP, in r²SCAN+rVV10 without spin, then relaxed each glass's atoms and volume at 0 K. The melts were cooled under a load, which was chosen to bring six trial glasses near their measured densities. So fast a quench leaves more disorder than a real glass has, and the composition may really crystallise or unmix.", "cell": "Number 1 of 6. One cell's values scatter about the glass's.", "atoms_in_the_cell": {"Ge": 40, "Se": 38, "Te": 22}, "structure": {"method": "A learned potential's quench, last relaxed in r²SCAN+rVV10 by our DFT code.", "cubic_cell_side_angstrom": 14.44, "positions_angstrom": {"Ge": [[9.87, 1.82, 6.88], [11.06, 10.01, 9.08], [2.19, 13.59, 2.47], [14.28, 8.08, 0.1], [5.54, 8.33, 0.93], [6.67, 5.75, 11.38], [0.47, 3.47, 13.3], [4.86, 4.44, 8.69], [7.83, 13.69, 0.64], [11.03, 6.49, 13.48], [3.16, 7.32, 0.57], [12.37, 3.89, 8.62], [12.38, 4.11, 5.02], [12.63, 13.28, 10.46], [3.34, 0.04, 12.01], [4.5, 12.98, 8.03], [0.03, 11.18, 8.02], [1.43, 7.07, 6.66], [4.47, 12.0, 0.12], [3.99, 8.19, 9.89], [3.36, 4.04, 5.46], [3.01, 0.52, 5.4], [11.85, 13.19, 7.16], [0.95, 5.39, 3.0], [6.71, 1.61, 5.02], [6.73, 8.68, 9.3], [9.64, 6.25, 10.04], [8.23, 2.89, 1.61], [11.39, 1.06, 0.28], [10.12, 10.06, 6.44], [10.86, 11.29, 0.74], [0.25, 0.27, 13.94], [4.27, 1.85, 9.39], [5.44, 4.53, 14.26], [13.47, 6.85, 10.24], [6.9, 10.1, 13.69], [8.53, 9.17, 3.49], [11.63, 3.36, 1.42], [3.14, 9.92, 6.77], [6.75, 10.36, 6.51]], "Se": [[6.7, 6.51, 14.21], [12.38, 11.2, 6.0], [1.52, 1.94, 0.53], [1.34, 7.74, 2.16], [9.92, 13.06, 1.95], [12.55, 7.96, 12.11], [5.06, 14.01, 10.36], [13.86, 13.85, 8.23], [4.71, 10.87, 12.53], [2.52, 2.05, 11.08], [13.06, 1.64, 12.78], [4.2, 5.82, 10.7], [10.76, 11.79, 12.85], [6.47, 11.48, 1.35], [10.34, 8.29, 4.74], [1.82, 8.15, 13.17], [8.49, 1.3, 3.43], [5.91, 3.25, 1.75], [1.22, 9.43, 5.58], [5.16, 14.34, 4.52], [6.71, 11.13, 8.75], [4.74, 10.89, 5.35], [1.64, 13.15, 4.87], [13.58, 3.05, 6.77], [3.93, 7.73, 7.39], [11.1, 0.26, 5.53], [2.23, 2.4, 4.19], [2.81, 11.26, 8.76], [9.71, 4.73, 1.97], [12.83, 2.56, 3.32], [10.26, 4.84, 11.82], [6.14, 3.45, 12.3], [7.68, 0.88, 7.09], [2.96, 6.07, 4.37], [2.75, 0.57, 7.78], [13.22, 10.86, 10.28], [7.45, 8.14, 7.0], [3.12, 4.91, 0.24]], "Te": [[9.11, 8.76, 10.8], [8.32, 12.51, 12.62], [6.39, 7.71, 3.46], [13.87, 13.62, 1.76], [9.88, 4.23, 5.83], [13.48, 10.92, 1.05], [10.65, 2.05, 9.35], [2.33, 4.29, 7.84], [1.29, 12.88, 12.35], [11.65, 6.53, 8.23], [2.64, 11.08, 1.71], [9.0, 1.81, 13.78], [0.95, 8.24, 9.33], [7.7, 5.07, 8.8], [8.34, 11.57, 4.75], [4.76, 0.15, 14.19], [14.11, 4.34, 10.5], [9.45, 9.12, 1.04], [5.97, 4.05, 5.45], [10.14, 12.67, 9.08], [13.35, 6.45, 4.52], [13.2, 5.19, 0.25]]}}, "density": {"method": "The volume that VASP's r²SCAN+rVV10 gave after the learned potential's quench.", "known_error": "It was about 4% under the measured density in 32 chalcogenide glasses and films.", "g_per_cm3": 4.81}, "thermal_conductivity": {"method": "Calculated by the harmonic theory of Allen and Feldman, in r²SCAN+rVV10 without spin, by our plane-wave PAW DFT code. That relaxed the cell's atoms again at its volume, to 0.003 eV/Å, and found its force constants by perturbation theory, at 300 eV and Γ. They were interpolated to 4×4×4 wavevectors. The long-ranged forces of the Born charges are left out in this cell, and the levels there are smeared by 0.05 eV. A mode's diffusivity sums its couplings to the others by the heat flux, and we gave that sum's delta function a Gaussian's standard deviation of 0.37 meV, which is four spacings of the lower half of the modes. The modes have Bose–Einstein statistics, and the structure is frozen at every temperature. Anharmonicity, the long free paths of sound waves, any electrons' heat and a film's interfaces are left out.", "known_error": "It usually reads low, and it failed its check on changes. For about 35 chalcogenide glasses and films at room temperature, it gave a median of about 0.75 of the measured value, and 0.6 to 1.15 for eight in ten. Most bulk selenides read about 0.7, as did Ge₂Sb₂Te₅, the best-measured film, while one laboratory's films and two Te-rich glasses mostly read high. It followed the changes among bulk Ge–Ga–Se glasses, but among like tellurides it did worse than assuming none. Other temperatures are unchecked, and many such glasses soften or crystallise below 600 K.", "at_300_k_w_per_m_k": 0.151, "along_x_y_and_z_at_300_k_w_per_m_k": [0.181, 0.138, 0.135], "by_temperature_w_per_m_k": {"100 K": 0.139, "150 K": 0.146, "200 K": 0.149, "250 K": 0.15, "300 K": 0.151, "400 K": 0.152, "500 K": 0.152, "600 K": 0.153}, "notes_on_the_results": {"cautions": ["Its response to a field was very uneven, or off by over 10% by the program's estimate, so it was run again without the field."]}}, "run_times": ["r²SCAN+rVV10 relaxation, perturbation theory with a field and Allen–Feldman sums in our DFT code (100 atoms): 1,363 s on 16 vCPUs (AMD EPYC).", "r²SCAN+rVV10 relaxation, perturbation theory and Allen–Feldman sums in our DFT code (100 atoms): 1,038 s on 16 vCPUs (AMD EPYC)."]}